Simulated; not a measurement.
{"series": "Defects on O's site in In2O3, at a charge of −1, as scatterers of heat", "what_changes": "the guest", "about": "These values are gathered from the members' own records, and the series may have further members that aren't given here. A pair of members is compared in the methods that have both. The methods disagree on it if two put it in opposite orders, each by more than any stated margin, and it's otherwise too close to tell if one is within that margin. Signs are counted likewise. A percentage is null where the mean size is within the margin. Agreement between methods doesn't show that they're right.", "quantities": [{"quantity": "the thermal resistivity that 1e20 defects per cm³ add at 300 K, in m K/kW", "methods_and_checks": ["Each value is from VASP's force constants in that method, our T-matrix for one defect, and phono3py's Boltzmann equation, with our own sum over the three lowest branches. HSE06 and PBEsol take part of their force constants from r²SCAN, so the three aren't independent. Scattering by free carriers is left out, and for dopants that give them the measured added resistivity is typically four times r²SCAN's. For other impurities r²SCAN's is typically off by a factor of 1.6, either way. Both missed our pass mark of 1.5. Defects nearly always lower the conductivity, so the tally of signs says little here."], "members": [{"member": "C", "r²SCAN": 8.7, "HSE06": 8.5, "PBEsol": 10.1}, {"member": "N", "r²SCAN": 1.3, "HSE06": 1.38, "PBEsol": 1.36}], "agreement": {"all methods": {"on_each_member's_sign": {"agree": 2, "disagree": 0}, "on_each_pair's_order": {"agree": 1, "disagree": 0}}, "HSE06 against r²SCAN": {"on_each_member's_sign": {"agree": 2, "disagree": 0}, "on_each_pair's_order": {"agree": 1, "disagree": 0}, "mean_difference": -0.06, "mean_absolute_difference_as_percent_of_the_mean_size": 2.8, "mean_absolute_difference_in_changes_between_members_as_percent_of_their_mean_size": 3.8}, "PBEsol against r²SCAN": {"on_each_member's_sign": {"agree": 2, "disagree": 0}, "on_each_pair's_order": {"agree": 1, "disagree": 0}, "mean_difference": 0.73, "mean_absolute_difference_as_percent_of_the_mean_size": 14.6, "mean_absolute_difference_in_changes_between_members_as_percent_of_their_mean_size": 18.1}}}, {"quantity": "the fall in the conductivity, as a mean over directions, at 300 K with 1e20 defects per cm³, in per cent", "methods_and_checks": ["Each value is from VASP's force constants in that method, our T-matrix for one defect, and phono3py's Boltzmann equation, with our own sum over the three lowest branches. HSE06 and PBEsol take part of their force constants from r²SCAN, so the three aren't independent. Scattering by free carriers is left out, and for dopants that give them the measured added resistivity is typically four times r²SCAN's. For other impurities r²SCAN's is typically off by a factor of 1.6, either way. Both missed our pass mark of 1.5. Defects nearly always lower the conductivity, so the tally of signs says little here."], "members": [{"member": "C", "r²SCAN": 10.1, "HSE06": 9.5, "PBEsol": 11.0}, {"member": "N", "r²SCAN": 1.7, "HSE06": 1.7, "PBEsol": 1.6}], "agreement": {"margin": 1.0, "all methods": {"on_each_member's_sign": {"agree": 2, "disagree": 0}, "on_each_pair's_order": {"agree": 1, "disagree": 0}}, "HSE06 against r²SCAN": {"on_each_member's_sign": {"agree": 2, "disagree": 0}, "on_each_pair's_order": {"agree": 1, "disagree": 0}, "mean_difference": -0.3, "mean_absolute_difference_as_percent_of_the_mean_size": 5.1, "mean_absolute_difference_in_changes_between_members_as_percent_of_their_mean_size": 7.1}, "PBEsol against r²SCAN": {"on_each_member's_sign": {"agree": 2, "disagree": 0}, "on_each_pair's_order": {"agree": 1, "disagree": 0}, "mean_difference": 0.4, "mean_absolute_difference_as_percent_of_the_mean_size": 8.5, "mean_absolute_difference_in_changes_between_members_as_percent_of_their_mean_size": 11.9}}}, {"quantity": "the guest's mean stiffness against being moved alone, as a change in per cent from that of the atom that it replaces", "methods_and_checks": ["Each value is from VASP's force constants in that method, our T-matrix for one defect, and phono3py's Boltzmann equation, with our own sum over the three lowest branches. HSE06 and PBEsol take part of their force constants from r²SCAN, so the three aren't independent. Scattering by free carriers is left out, and for dopants that give them the measured added resistivity is typically four times r²SCAN's. For other impurities r²SCAN's is typically off by a factor of 1.6, either way. Both missed our pass mark of 1.5."], "members": [{"member": "C", "r²SCAN": 22.0, "HSE06": 23.0, "PBEsol": 20.0}, {"member": "N", "r²SCAN": 42.0, "HSE06": 44.0, "PBEsol": 41.0}], "agreement": {"margin": 2.0, "all methods": {"on_each_member's_sign": {"agree": 2, "disagree": 0}, "on_each_pair's_order": {"agree": 1, "disagree": 0}}, "HSE06 against r²SCAN": {"on_each_member's_sign": {"agree": 2, "disagree": 0}, "on_each_pair's_order": {"agree": 1, "disagree": 0}, "mean_difference": 1.5, "mean_absolute_difference_as_percent_of_the_mean_size": 4.7, "mean_absolute_difference_in_changes_between_members_as_percent_of_their_mean_size": 5.0}, "PBEsol against r²SCAN": {"on_each_member's_sign": {"agree": 2, "disagree": 0}, "on_each_pair's_order": {"agree": 1, "disagree": 0}, "mean_difference": -1.5, "mean_absolute_difference_as_percent_of_the_mean_size": 4.7, "mean_absolute_difference_in_changes_between_members_as_percent_of_their_mean_size": 5.0}}}]}